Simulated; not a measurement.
{"formula": "CuMnSn2Te5", "space_group": "Cmc2_1", "property": "electric field gradients and quadrupole couplings", "method": {"name": "r²SCAN+rVV10", "program": "dft", "known_error": "In our tests on 74 crystals, none a known magnet or with a U, 83 quadrupole couplings lay typically 10% from the measured ones, but small ones can be far off, and in four salts with nearly degenerate d orbitals Fe's Mössbauer splittings were mostly 1.6 to 3 times too large."}, "notes": ["The gradients are for atoms at rest. Vzz is the tensor's principal value of largest size. A coupling is the size of eQVzz/h, for the isotope's tabulated quadrupole moment Q (Stone, IAEA, INDC(NDS)-0833, 2021). A site's number counts its element's sites in the structure's order.", "Spin–orbit coupling is left out, which can move the gradients at and beside Sn and Te. In our tests it moved some heavy elements' by next to nothing, and Bi's in Bi₂Se₃ by over half.", "The gradients are those of the magnetic state, whose order, uneven filling of the orbitals or slight distortion can give a site a gradient or an asymmetry that the structure's symmetry forbids. Where it makes a site's atoms differ, the largest is given. An NQR line leaves out the hyperfine field of that order, which would split it.", "The remaining notes are on the crystal's structure and ground state.", "A non-collinear magnetic order, of which none was calculated, may be lower.", "r²SCAN+rVV10 can give a metal moments that are too large, or that the real one lacks, and can choose the wrong order."], "caution": "Some of these results are doubtful; see the notes after them.", "values": {"sites": {"Cu": {"Vzz_1e21_V_per_m2": -0.72, "asymmetry": 0.36, "Vzz_axis": "towards a neighbouring Te", "isotope": "63Cu", "quadrupole_coupling_size_MHz": 3.83, "highest_NQR_line_MHz": 1.95}, "Mn": {"Vzz_1e21_V_per_m2": 1.58, "asymmetry": 0.16, "isotope": "55Mn", "quadrupole_coupling_size_MHz": 12.6, "highest_NQR_line_MHz": 3.77}, "Sn1": {"Vzz_1e21_V_per_m2": -6.13, "asymmetry": 0.64}, "Sn2": {"Vzz_1e21_V_per_m2": 4.69, "asymmetry": 0.17}, "Te1": {"Vzz_1e21_V_per_m2": 13.8, "asymmetry": 0.7}, "Te2": {"Vzz_1e21_V_per_m2": 17.3, "asymmetry": 0.24}, "Te3": {"Vzz_1e21_V_per_m2": -12.9, "asymmetry": 0.2}, "Te4": {"Vzz_1e21_V_per_m2": 10.1, "asymmetry": 0.16}, "Te5": {"Vzz_1e21_V_per_m2": 9.39, "asymmetry": 0.47}}}, "structure": {"cell": {"a": 4.053, "b": 18.257, "c": 13.663}, "sites": [["Cu", "4a", 0, 0.0857, 0], ["Mn", "4a", 0, 0.2815, 0.4262], ["Sn", "4a", 0, 0.398, 0.1809], ["Sn", "4a", 0, 0.3997, 0.8143], ["Te", "4a", 0, 0.0203, 0.1646], ["Te", "4a", 0, 0.1338, 0.4629], ["Te", "4a", 0, 0.2159, 0.0621], ["Te", "4a", 0, 0.2332, 0.7851], ["Te", "4a", 0, 0.4385, 0.3938]], "relaxed_in": "r²SCAN+rVV10", "starting_structure": "a calculated one from the Alexandria database"}, "ground_state": {"method": "r²SCAN+rVV10", "program": "dft", "energy_above_hull_meV_per_atom": 87, "magnetic_order": "ferromagnetic"}, "notes_on_the_results": {"notes": ["At Cu, a coarser mesh of k-points changes the gradient by 20%.", "By Löwdin's projections, Cu's d orbitals hold 9.75 electrons, and dxy + dx²−y² − (dxz + dyz)/2 − dz² is −0.01, with z along the axis of Vzz. These counts move charge from anions to cations, so they compare only between sites with like neighbours, and to about 0.03 electron. A positive imbalance makes Vzz more positive, but uneven p orbitals, which aren't counted, often outweigh it.", "At Mn, Sn1, Sn2, Te1, Te2, Te3, Te4 and Te5, a coarser mesh of k-points may change the gradient by up to a quarter, or by 0.04 × 10²¹ V/m² where it is small."]}, "run_times": {"this_property": ["r²SCAN+rVV10 single point with electric field gradients, 2 runs (18 atoms, spin-polarised): 2.7 min (180 k-points) and 6.1 min (432 k-points) on 16 vCPUs (AMD EPYC).", "r²SCAN+rVV10 single point (18 atoms, 192 k-points, spin-polarised): 3.9 min on 16 vCPUs (AMD EPYC).", "Together these used 3.4 vCPU-hours."]}}